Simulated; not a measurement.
{"film": "amorphous In–Ga–Zn oxide (In:Ga:Zn = 10:1:1)", "defect": "none", "method": "Plane-wave PAW DFT in VASP 6.6.1, with the potentials In_d, Ga_d_GW, Zn, O and H, at 450 eV, in a periodic amorphous cell of about 72 metal atoms, made self-consistent at the one k-point (¼, ¼, ¼). Each run begins with a rough one in PBEsol, which in a charged cell gives a BRMIX warning, as it starts from neutral atoms. Every run is a single point at a structure that r²SCAN relaxed in our DFT code, in a cell that a learned potential had quenched. r²SCAN and LAK are meta-GGAs, and HSE06 is a screened hybrid. A shift is a core electron's binding energy, as XPS sees it, less its element's mean in the perfect cell. An initial-state shift has no hole, and is that of the depth of r²SCAN's 1s level, for the metals too. A shift with the hole comes from the cost in total energy of taking an electron from one atom's O 1s, In 3d, Ga 2p or Zn 2p shell and out of the cell, while the valence electrons relax, without spin, and the atoms and the other core electrons are held. That cost less the 1s level's depth is set against its mean over eight O, or two atoms of that metal, drawn at random from the perfect cell, and the difference is added to the initial-state shift. So a cell's drawn atoms of one element have the same mean shift in every method, and the methods' agreement on the metals is partly by construction. The crystals were relaxed in r²SCAN in VASP, and then run likewise. In, Ga and Zn count as bonded to O within 2.65, 2.35 and 2.5 Å, and to H within 2.45, 2.2 and 2.25, and H to O within 1.3.", "film's_making": "The film is modelled by 7 cubic, periodic and stoichiometric cells of 177 atoms, with no surface and no hydrogen of their own. A learned potential cooled each from a melt, at 30 K/ps from 1,900 to 700 K, at no pressure. Most compositions were cooled more slowly, but those like this one then tend to crystallise. 1 more of this film's cells was dropped for beginning to crystallise. r²SCAN relaxed the cells to zero pressure, though a cube keeps a shear stress of about 1 GPa, and aged them: it put a vacancy (neutral, and +2) or a proton at each O, or a hydride beside each metal atom, relaxed, undid that and relaxed again, and kept any form that was over 0.04 eV lower with no O–O or metal–metal bond. A wider search can still find lower ones. A sputtered or ALD film isn't made so, and its structure may differ.", "known_errors": "An initial-state shift can have the wrong sign beside a defect: in our first 450 or so defects, r²SCAN's hole added 0.4 to 1.0 eV at a hydroxyl, and took 0.3 to 1.0 eV from a metal with trapped electrons, 0.2 ± 0.1 from a hydride's metal and 0.1 ± 0.2 from an O beside a vacancy. Beside a charged defect that was alone, with no free carriers, the shifts would be roughly 0.2 eV higher for each positive charge and lower for each negative one, which can be 100% of them, and that isn't added. The few drawn atoms leave the zero of the shifts with a hole unsure by about 0.04 eV, or 8% of a shift of 0.5 eV. In five defects' cells, a cutoff of 600 eV or four k-points moved r²SCAN's shifts by at most 0.01 eV, or 2% of their mean size. Between gases, such shifts were within about 5% of those of PySCF with all electrons, though each metal had only two or three gases. No larger cell was tried, and no second code has repeated a film.", "lab_check": "Against hydroxyls' measured O 1s shifts in eight crystalline hydroxides and oxyhydroxides, r²SCAN's were 14% (0.16 eV) off on average, mostly too small, which passes our bar of 25%. LAK's and HSE06's were 12% off. In amorphous InGaZnO₄, ZnGa₂O₄ and ZnAl₂O₄, seven separations of O 1s from a metal's line, less the same in that metal's own oxide, were 92% (0.23 eV) off in r²SCAN, which misses that bar, though the sources themselves scatter by 0.1 to 0.3 eV. The shifts of metal–metal bonds in GaSe and InSe had the right sign and were 33% too small, but are too few for a test. No shift at a vacancy or a hydride was checked.", "series": "XPS shifts: perfect cells of amorphous In–Ga–Zn oxide (In:Ga:Zn = 10:1:1)", "cell": {"name": "cell 7", "atoms": "In60 Ga6 Zn6 O105", "side_Å": 13.43, "film's_density_g/cm³": 6.57}, "atoms": [{"line": "In 3d of atom 26", "neighbours": "O at 2.05, 2.05, 2.23, 2.28, 2.38 and 2.40 Å; nearest metal Ga at 3.10 Å", "initial-state_shift_in_r²SCAN_eV": 0.21, "shift_with_the_hole_eV": {"r²SCAN": 0.2, "LAK": 0.2, "HSE06": 0.2}}, {"line": "In 3d of atom 40", "neighbours": "O at 2.07, 2.10, 2.25, 2.25, 2.26 and 2.39 Å; nearest metal Zn at 3.14 Å", "initial-state_shift_in_r²SCAN_eV": 0.12, "shift_with_the_hole_eV": {"r²SCAN": 0.13, "LAK": 0.14, "HSE06": 0.13}}, {"line": "Ga 2p of atom 60", "neighbours": "O at 1.84, 1.85, 1.90 and 1.91 Å; nearest metal In at 2.96 Å", "initial-state_shift_in_r²SCAN_eV": 0.14, "shift_with_the_hole_eV": {"r²SCAN": 0.13, "LAK": 0.15, "HSE06": 0.14}}, {"line": "Ga 2p of atom 61", "neighbours": "O at 1.83, 1.84, 1.86 and 1.87 Å; nearest metal In at 3.21 Å", "initial-state_shift_in_r²SCAN_eV": -0.12, "shift_with_the_hole_eV": {"r²SCAN": -0.11, "LAK": -0.12, "HSE06": -0.12}}, {"line": "Zn 2p of atom 68", "neighbours": "O at 1.91, 1.98, 2.00 and 2.10 Å; nearest metal In at 3.00 Å", "initial-state_shift_in_r²SCAN_eV": 0.04, "shift_with_the_hole_eV": {"r²SCAN": 0.05, "LAK": 0.05, "HSE06": 0.04}}, {"line": "Zn 2p of atom 71", "neighbours": "O at 1.89, 1.98, 1.99 and 1.99 Å; nearest metal In at 3.03 Å", "initial-state_shift_in_r²SCAN_eV": 0.34, "shift_with_the_hole_eV": {"r²SCAN": 0.33, "LAK": 0.33, "HSE06": 0.34}}, {"line": "O 1s of atom 99", "neighbours_(and_how_many_O_each_metal_has)": "In at 2.12 Å (6 O), In at 2.15 Å (5 O), In at 2.20 Å (6 O), In at 2.27 Å (5 O)", "initial-state_shift_in_r²SCAN_eV": -0.05, "shift_with_the_hole_eV": {"r²SCAN": -0.09, "LAK": -0.08, "HSE06": -0.09}}, {"line": "O 1s of atom 125", "neighbours_(and_how_many_O_each_metal_has)": "In at 2.02 Å (5 O), In at 2.08 Å (5 O), In at 2.12 Å (6 O)", "initial-state_shift_in_r²SCAN_eV": -0.66, "shift_with_the_hole_eV": {"r²SCAN": -0.6, "LAK": -0.61, "HSE06": -0.63}}, {"line": "O 1s of atom 136", "neighbours_(and_how_many_O_each_metal_has)": "In at 2.00 Å (5 O), In at 2.09 Å (5 O), In at 2.12 Å (6 O)", "initial-state_shift_in_r²SCAN_eV": -0.23, "shift_with_the_hole_eV": {"r²SCAN": -0.23, "LAK": -0.23, "HSE06": -0.22}}, {"line": "O 1s of atom 139", "neighbours_(and_how_many_O_each_metal_has)": "In at 2.01 Å (6 O), In at 2.10 Å (6 O), In at 2.11 Å (6 O)", "initial-state_shift_in_r²SCAN_eV": -0.77, "shift_with_the_hole_eV": {"r²SCAN": -0.81, "LAK": -0.85, "HSE06": -0.84}}, {"line": "O 1s of atom 144", "neighbours_(and_how_many_O_each_metal_has)": "Ga at 1.90 Å (4 O), In at 2.15 Å (5 O), In at 2.17 Å (5 O)", "initial-state_shift_in_r²SCAN_eV": 0.23, "shift_with_the_hole_eV": {"r²SCAN": 0.19, "LAK": 0.22, "HSE06": 0.2}}, {"line": "O 1s of atom 151", "neighbours_(and_how_many_O_each_metal_has)": "In at 2.11 Å (5 O), In at 2.18 Å (5 O), In at 2.19 Å (5 O), In at 2.25 Å (6 O)", "initial-state_shift_in_r²SCAN_eV": -0.07, "shift_with_the_hole_eV": {"r²SCAN": -0.11, "LAK": -0.12, "HSE06": -0.09}}, {"line": "O 1s of atom 154", "neighbours_(and_how_many_O_each_metal_has)": "Ga at 1.86 Å (4 O), In at 2.03 Å (5 O), In at 2.10 Å (6 O)", "initial-state_shift_in_r²SCAN_eV": -0.03, "shift_with_the_hole_eV": {"r²SCAN": 0.18, "LAK": 0.2, "HSE06": 0.18}}, {"line": "O 1s of atom 156", "neighbours_(and_how_many_O_each_metal_has)": "Zn at 2.12 Å (4 O), In at 2.15 Å (5 O), In at 2.15 Å (6 O), In at 2.18 Å (5 O)", "initial-state_shift_in_r²SCAN_eV": 0.43, "shift_with_the_hole_eV": {"r²SCAN": 0.31, "LAK": 0.31, "HSE06": 0.33}}], "initial-state_shifts_of_all_its_atoms_in_r²SCAN_eV": {"In": {"atoms": 60, "standard_deviation": 0.32, "least": -0.95, "most": 0.82, "mean_by_neighbours,_where_three_or_more_have_them": {"the 31 with 5 O": 0.09, "the 29 with 6 O": -0.09}}, "Ga": {"atoms": 6, "standard_deviation": 0.23, "least": -0.38, "most": 0.38, "mean_by_neighbours,_where_three_or_more_have_them": {"the 4 with 4 O": 0.09}}, "Zn": {"atoms": 6, "standard_deviation": 0.31, "least": -0.43, "most": 0.42, "mean_by_neighbours,_where_three_or_more_have_them": {"the 6 with 4 O": 0.0}}, "O": {"atoms": 105, "standard_deviation": 0.36, "least": -0.91, "most": 0.99, "mean_by_neighbours,_where_three_or_more_have_them": {"the 13 with In2Ga": -0.04, "the 4 with In2GaZn": 0.59, "the 25 with In3": -0.28, "the 7 with In3Ga": 0.17, "the 15 with In3Zn": 0.16, "the 36 with In4": 0.06}}}, "mean_binding_energy_of_O_1s_less_a_metal_line's,_less_the_same_in_its_crystalline_oxide_eV": {"In 3d, against In₂O₃": {"r²SCAN": -0.01, "LAK": -0.02, "HSE06": -0.03}, "Ga 2p, against β-Ga₂O₃": {"r²SCAN": -0.4, "LAK": -0.36, "HSE06": -0.39}, "Zn 2p, against ZnO": {"r²SCAN": -0.68, "LAK": -0.63, "HSE06": -0.65}}, "mean_seconds_for_one_hole_on_16_vCPUs,_with_the_last_two_starting_from_r²SCAN's_orbitals": {"the start in PBEsol": 261, "r²SCAN": 422, "LAK": 689, "HSE06": 2866}, "run_times": ["r²SCAN ground state, with core levels and field gradients, in VASP (177 atoms): 959 s on 16 vCPUs (AMD EPYC).", "single points with a core hole in r²SCAN, then LAK, then HSE06, in VASP, 14 runs (177 atoms): 2,750 to 5,324 s each on 16 vCPUs (AMD EPYC, Intel Xeon).", "LAK ground state, with core levels and field gradients, in VASP (177 atoms): 719 s on 16 vCPUs (AMD EPYC).", "HSE06 ground state, with core levels and field gradients, in VASP (177 atoms): 2,269 s on 16 vCPUs (Intel Xeon)."]}